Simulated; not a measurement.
{"formula": "Li2ScSbSe4", "space_group": "P2/m", "property": "relaxed structure and formation energy", "method": {"name": "r²SCAN", "program": "dft", "known_error": "On compounds other than oxides and halides in our tests, it missed measured formation enthalpies by 0.06 eV per atom and volumes by 1.6% on average. Its competing phases and elements may have used any of our builds. Put on one zero, their energies agreed within 0.13 meV per atom in nine of ten, but about one magnetic run in fifty ended in another state."}, "notes": ["A learned potential took the relaxation's first steps, and DFT finished it. No distortion of lower symmetry was looked for, except any that an order of spins or orbitals brings, so the crystal may be unstable against one.", "The values with spin–orbit coupling rest on a further run, with no atom moved. All the others leave it out.", "The hull is built from a list of measured and predicted phases of these elements, in the same method. Most of those were relaxed by a learned potential and then loosely by DFT, which in a few left the potential's cell as it was.", "In our tests the cohesive energies of 22 transition metals missed by 0.4 eV per atom on average, and a compound carries its elements' errors in proportion.", "A label such as Li1 counts that element's sites, in the structure's order.", "Our list of phases has no other structure of this formula, so none was compared.", "The gap in r²SCAN is typically 20 to 30% too narrow, by our tests."], "structure": {"cell": {"a": 6.847, "b": 3.946, "c": 6.925, "beta": 109.7}, "sites": [["Li", "1a", 0, 0, 0], ["Li", "1f", 0, 0.5, 0.5], ["Sc", "1e", 0.5, 0.5, 0], ["Sb", "1g", 0.5, 0, 0.5], ["Se", "2m", 0.2582, 0, 0.761], ["Se", "2n", 0.2493, 0.5, 0.2355]], "relaxed_in": "r²SCAN", "before_relaxation": {"source": "a calculated one from the Alexandria database", "space_group": "P2/m", "cell": {"a": 6.854, "b": 3.965, "c": 6.946, "beta": 109.67}, "sites": [["Li", "1a", 0, 0, 0], ["Li", "1f", 0, 0.5, 0.5], ["Sc", "1e", 0.5, 0.5, 0], ["Sb", "1g", 0.5, 0, 0.5], ["Se", "2m", 0.2566, 0, 0.7611], ["Se", "2n", 0.2474, 0.5, 0.2353]]}}, "values": {"formation_energy_eV_per_atom": -1.256, "energy_above_hull_meV_per_atom": 18, "cohesive_energy_eV_per_atom": 3.74, "band_gap_eV": 1.27, "gap_is_direct": false, "least_direct_gap_eV": 1.64, "density_g_per_cm3": 4.68, "volume_Å3_per_atom": 22.02, "magnetic_order": "none", "formation_energy_with_spin_orbit_eV_per_atom": -1.251, "band_gap_with_spin_orbit_eV": 1.26, "least_direct_gap_with_spin_orbit_eV": 1.62, "dimensions_of_bonding": 3, "is_polar": false, "nearest_neighbours_Å": {"Sc–Se": 2.74, "Li–Se": 2.76, "Sb–Se": 2.83}, "neighbours": {"Li1": "6 Se (4 at 2.76 and 2 at 2.80 Å) [LiSe₆ octahedron]", "Li2": "6 Se (4 at 2.85 and 2 at 2.89 Å) [LiSe₆ octahedron]", "Sc": "6 Se at 2.74 Å [ScSe₆ octahedron]", "Sb": "6 Se (2 at 2.83 and 4 at 2.84 Å) [SbSe₆ octahedron, angles 87 to 93°]", "Se1": "2 Sc at 2.74 Å, 3 Li (1 at 2.80 and 2 at 2.85 Å) and 1 Sb at 2.83 Å", "Se2": "1 Sc at 2.74 Å, 3 Li (2 at 2.76 and 1 at 2.89 Å) and 2 Sb at 2.84 Å"}, "shortest_distances_of_other_pairs_Å": {"Li–Li": 3.95, "Sc–Sc": 3.95, "Sb–Sb": 3.95, "Li–Sc": 3.95, "Li–Sb": 3.95, "Sc–Sb": 3.99}, "lowest_mixture_of_other_formulas": [{"formula": "LiSbSe2", "space_group": "C2/c", "share_of_atoms": 0.5, "formation_energy_eV_per_atom": -0.718, "structure_is_by_analogy": true}, {"formula": "LiScSe2", "space_group": "R-3m", "share_of_atoms": 0.5, "formation_energy_eV_per_atom": -1.831, "structure_is_by_analogy": true}], "energy_above_that_mixture_meV_per_atom": 18}, "notes_on_the_results": {"notes": ["Through its 6 Se, Li1 shares edges with 6 Li, 4 Sc and 2 Sb, and corners with 6 Sb. Through its 6 Se, Li2 shares edges with 6 Li, 2 Sc and 4 Sb, and corners with 6 Sc. Through its 6 Se, Sc shares edges with 6 Li, 2 Sc and 4 Sb, and corners with 6 Li. Through its 6 Se, Sb shares edges with 6 Li, 4 Sc and 2 Sb, and corners with 6 Li.", "The formation energy is relative to bcc Li, hcp Sc (ferromagnetic in r²SCAN, unlike the real metal; the moments lower that metal by about 40 meV per Sc atom), rhombohedral Sb and trigonal Se.", "No moments survive from a start with parallel spins.", "The band gap is indirect, from the zone-boundary point k = (0, 0.5, 0) to Γ. The least direct gap lies at the zone-boundary point k = (0.5, 0, −0.5). Here k is in the reciprocal axes of the conventional cell."]}, "run_times": {"relaxation_and_ground_state": ["The learned potential PET-MAD, first guess at the structure, which DFT may not use (8 atoms): 12 s on 4 vCPUs (AMD EPYC).", "r²SCAN single point, 3 runs (8 atoms): from 8 s (32 k-points) to 20 s (240 k-points) on 4 vCPUs (Intel Xeon), summing to 46 s.", "r²SCAN relaxation (8 atoms, 54 k-points, 5 steps): 13 s on 4 vCPUs (Intel Xeon).", "r²SCAN single point with band energies, 2 runs (8 atoms, 54 k-points): 15 s (bands at 115 k-points) and 15 s (bands at 33 k-points) on 4 vCPUs (Intel Xeon).", "r²SCAN+SOC single point with band energies (8 atoms, 32 k-points, bands at 13 k-points): 16 s on 4 vCPUs (Intel Xeon).", "Together these used 7.8 vCPU-minutes."]}}